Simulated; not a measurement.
{"formula": "Y3Co7B2", "space_group": "P6_3/mmc", "property": "altermagnetism and spin splitting", "method": {"name": "r²SCAN", "program": "dft", "known_error": "Its classing of a given order agreed with a second analysis for all 137 antiferromagnets in our tests, and r²SCAN overstated the largest splitting by 40% in the one metal that we set against photoemission (Yang et al., arXiv:2405.12575)."}, "notes": ["The remaining notes are on the crystal's structure and ground state.", "r²SCAN puts the magnetic metals Cr, Fe and Co too low in energy beside many of their compounds, so one that has been made can seem unstable, most of all where that element is among its competing phases.", "r²SCAN can give a metal moments that are too large, or that the real one lacks, and can choose the wrong order."], "caution": "The crystal's structure or ground state is in some doubt; see the notes after the results.", "values": {"is_altermagnet": true, "largest_spin_moment_within_a_sphere_μB": 1.74, "wave_type": "g", "mean_splitting_in_the_top_1_eV_of_filled_states_eV": 0.018, "mean_splitting_in_the_bottom_1_eV_of_empty_states_eV": 0.016, "largest_splitting_in_those_filled_states_eV": 0.158, "largest_spin_polarisation_of_a_current_percent": 0, "is_clearly_below_other_sorts_of_order": false, "best_other_order_less_best_altermagnet_meV_per_magnetic_atom": 0.0}, "structure": {"cell": {"a": 5.072, "c": 14.202}, "sites": [["Y", "2c", "1/3", "2/3", 0.25], ["Y", "4f", "1/3", "2/3", 0.0336], ["Co", "2a", 0, 0, 0], ["Co", "12k", 0.1661, 0.3322, 0.6469], ["B", "2b", 0, 0, 0.25], ["B", "2d", "1/3", "2/3", 0.75]], "relaxed_in": "r²SCAN", "starting_structure": "a guess, made by putting other elements into another crystal's structure, and relaxing or resizing it with learned potentials"}, "ground_state": {"method": "r²SCAN", "program": "dft", "energy_above_hull_meV_per_atom": 91, "magnetic_order": "antiferromagnetic", "kind_of_order_is_decided_in_this_method": false}, "notes_on_the_results": {"notes": ["In the calculated order, spins are parallel out to 2.55 Å, and opposed in all of the Co2–Co2 pairs at 2.93 Å and in all at 3.87 Å. An element's sites are numbered as they come in the structure. The real crystal's pattern can be another.", "It is an altermagnet, of g-wave type. No translation or inversion takes one spin's atoms to the other's, but a sixfold screw rotation does. So the two spins' bands are split, with a sign that changes across four surfaces through Γ. Of the orders that were searched, the best that isn't an altermagnet lies within 4 meV per Co of it, which is too close to rank. An order that alternates from cell to cell is no altermagnet. For each of the 3 distinct ways to double the cell, the one that is most like this order was also run, with no atom moved from this order's own relaxed structure. The lowest of those, which alternates across the (001) planes, lies 5.4 meV per Co higher. The energy that is given for the best other order counts the lowest of the doubled cells too.", "The splittings leave out spin–orbit coupling, and are between each band and the same band of the other spin at its k-point. A mean splitting is over a mesh of 251 k-points that is skewed to keep off the planes where symmetry allows no splitting. The largest splitting found in the top 1 eV of the filled states is 0.16 eV, between −0.58 and −0.43 eV from the Fermi level, at a point near k = (0.28, 0.02, 0.32). Bands are paired in order of energy, which understates a splitting where they cross. By its symmetry, a current is unpolarised in every direction. Here k is in the reciprocal axes of the conventional cell.", "The remaining notes are on the crystal's structure and ground state.", "The magnetic order is undecided, since the lowest states are too close to rank with confidence."]}, "run_times": {"this_property": ["r²SCAN single point with band energies (24 atoms, 400 k-points, bands at 125 k-points, spin-polarised): 49 s on 16 vCPUs (AMD EPYC).", "r²SCAN single point, 4 runs (spin-polarised): from 41 s (24 atoms, 256 k-points) to 3.3 min (48 atoms, 128 k-points) on 16 vCPUs, summing to 8.0 min.", "Together these used 2.3 vCPU-hours."]}}